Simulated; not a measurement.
{"formula": "Ti2PdPtCu2Al2", "space_group": "P-4m2", "property": "optical response and colour of a metal", "method": {"name": "r²SCAN", "program": "dft", "known_error": "In our tests on 21 metals, its reflectance near 633 nm missed the measured one by 4 percentage points in the median, but by 19 to 28 in copper, TiN and AuAl₂, and in an earlier test by 38 in VN."}, "notes": ["The spectrum is that of independent particles, without local fields or spin–orbit coupling. The free electrons' damping isn't calculated, but taken as 0.1 eV. The transitions between bands are smeared by 0.1 eV, and their lifetimes, which would smooth peaks and dips, are left out.", "A reflectance is a flat surface's at normal incidence, and the colour is that of its mirror reflection in daylight. They and ε are means over polarisations. The film is free-standing and has that mean ε, and the sunlight is AM1.5G. The sphere is far smaller than the wavelength, and a value for a range is a mean over photon energy. The dip is the lowest clear local minimum from 390 to 750 nm, and its place is only rough.", "r²SCAN puts the filled d bands of Cu too high, so any transitions from them begin too low, in a true metal by some tenths of an eV.", "The lowest plasmon is taken as the first energy at which ε₁ rises through zero with an ε₂ under 2, or under 5 if that zero is sharp. The strongest peak of energy loss can lie far higher. Over 8 eV ε₁ often grazes zero, so the plasmon can be many eV wide, and another zero could have counted. Its energy hasn't been tested against measurement."], "structure": {"cell": {"a": 4.321, "c": 6.109}, "sites": [["Ti", "2g", 0, 0.5, 0.2511], ["Pd", "1a", 0, 0, 0], ["Pt", "1c", 0.5, 0.5, 0.5], ["Cu", "1b", 0.5, 0.5, 0], ["Cu", "1d", 0, 0, 0.5], ["Al", "2g", 0, 0.5, 0.7521]], "relaxed_in": "r²SCAN", "starting_structure": "a calculated one from the Open Quantum Materials Database"}, "values": {"unscreened_plasma_energy_of_free_electrons_eV": 2.68, "least_unscreened_plasma_energy_over_polarisations_eV": 2.63, "polarisation_of_plasmon_and_onset": "none, as they are those of the mean ε", "lowest_plasmon_eV": 15.69, "interband_onset_eV": null, "reflectance_percent": {"450 nm": 40, "550 nm": 43, "633 nm": 51, "650 nm": 51}, "permittivity_at_633_nm": {"ε1": 1.4, "ε2": 18}, "dip_in_reflectance": {"wavelength_nm": 420, "reflectance_percent": 37}, "interband_ε2": {"0.5 eV": 1.2, "0.75 eV": 8.2, "1 eV": 53, "1.25 eV": 43, "1.5 eV": 25, "2 eV": 17, "3 eV": 11, "5 eV": 12}, "colour_CIELAB": {"L*": 73, "a*": 4, "b*": 6, "C*": 7}, "sunlight_absorbed_by_an_opaque_piece_percent": 48, "daylight_through_a_10_nm_film_percent": 31, "width_of_hyperbolic_range_eV": 0.0, "absorption_of_a_small_sphere_in_water_um2_per_um3": {"400 to 700 nm": 15, "700 to 1350 nm": 4.5}, "mean_interband_ε2_from_800_to_2500_nm": 29}, "ground_state": {"method": "r²SCAN", "program": "dft", "energy_above_hull_meV_per_atom": 3, "magnetic_order": "none"}, "notes_on_the_results": {"notes": ["The free electrons' plasma energy is 2.68 eV (2.7 across c and 2.6 along c). The mean ε₁ first rises through zero at 0.46 eV, but with an ε₂ of 9.0 that is too damped to count as a plasmon. The lowest zero that is sharp, or has little loss, is the plasmon at 15.69 eV.", "Up to 8 eV, the mean ε₂ of the transitions between bands has local peaks of 53 at 1.1 eV and 16 at 4.4 eV. It is already over 1 at 0.3 eV, the lowest energy that is looked at, so no onset is given. A clear window, in which it stays under 1 just above the plasmon, is looked for only where the plasmon lies under 5 eV.", "Between 0.5 and 5 eV, a small sphere of it in water absorbs with its most prominent peak at 2.80 eV, where its cross-section for each volume is 18 μm² per μm³ and ε is 3.9 + 11i for the polarisation that absorbs most. By 5 eV that cross-section has risen further, to 42. The sphere's plasmon needs ε₁ near −3.5 and a small ε₂.", "From 1.26 eV to 1.33 eV, ε₁ is negative for one polarisation and positive for another, and that is the widest of several such stretches. But to count as hyperbolic it has to be larger in size than ε₂ in both, and no such range is 0.05 eV wide. Within that stretch it comes nearest at 1.30 eV, where ε is 1.9 + 40i across c and −1.8 + 38i along c."]}, "run_times": {"this_property": ["r²SCAN single point with independent-particle optics (8 atoms, 490 k-points, 245-point k-mesh for the optics, 110 bands, k·p interpolation between the k-points): 61 s on 4 vCPUs (AMD EPYC)."]}}